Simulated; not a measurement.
{"formula": "Zr3Al3C5", "space_group": "P6_3/mmc", "property": "dilute substitutional solute", "of": {"solute": "Co"}, "method": {"name": "r²SCAN supercell, relaxed in a fixed cell and corrected for its strain", "program": "dft", "known_error": "In pure non-magnetic metals, plain r²SCAN missed 22 measured heats of solution by 0.13 eV on average and up to 0.5, 32 changes of volume by 0.6 Å³ and up to 3.8, with transition metals' the worst, and 18 bindings with a vacancy by 0.07 eV and up to 0.2, and all three heats at saturation were 0.3 to 0.7 eV too high; no compound was checked."}, "notes": ["Those differ slightly, which adds to the error of any difference between the runs, and can by itself fail a check.", "One atom of Co took the place of one of Al or Zr or C in a supercell of 154 atoms that repeats every 8.9 Å, and the atoms were relaxed in the fixed cell. Each of seven unlike sites was calculated.", "An element's sites are numbered in the order in which the structure lists them."], "caution": "Some of these results are doubtful; see the notes after them.", "structure": {"cell": {"a": 3.348, "c": 27.638}, "sites": [["Zr", "2a", 0, 0, 0], ["Zr", "4f", "1/3", "2/3", 0.5955], ["Al", "2b", 0, 0, 0.25], ["Al", "4f", "1/3", "2/3", 0.1774], ["C", "2c", "1/3", "2/3", 0.25], ["C", "4e", 0, 0, 0.1525], ["C", "4f", "1/3", "2/3", 0.0502]], "relaxed_in": "r²SCAN", "starting_structure": "a calculated one from the Materials Project"}, "values": {"replaces": "Al", "site": ["Al", "4f", "1/3", "2/3", 0.1774], "heat_of_solution_from_its_element_eV": 1.36, "chemical_potential_of_the_replaced_atom_for_that_heat_from_its_element_eV": -0.5, "heat_of_solution_at_saturation_eV": 1.93, "change_of_volume_Å3_per_solute_atom": -1.4, "solute_moment_μB": 1.9}, "ground_state": {"method": "r²SCAN", "program": "dft", "energy_above_hull_meV_per_atom": 0, "magnetic_order": "none"}, "notes_on_the_results": {"notes": ["Its heat of solution on Al2 is 1.36 eV, counted from ferromagnetic fcc Co (space group Fm-3m, lower in r²SCAN than its usual form). That is for the growth of the host that favours the solute most, with a chemical potential, counted from the element at 0 K, of −0.50 eV for Al, in equilibrium with elemental C and solid Zr₄Al₃C₆ from the Materials Project. The heat would be 2.09 eV on Al1, 2.64 eV on Zr2, 3.40 eV on C2, 3.58 eV on Zr1, 3.85 eV on C3 and 4.15 eV on C1, in the growth that favours each. So those differences needn't be site preferences. The Co prefers the site of Al2 to that of Zr2 by 1.35 eV where the host is grown poorest in Al, the site of Al2 to that of Zr2 by 1.20 eV where it is poorest in Zr, and the site of Al2 to that of Zr2 by 1.51 eV where it is poorest in C. At saturation the heat on Al2 is 1.93 eV, with chemical potentials, counted from the elements at 0 K, of −0.57 eV for Co and −0.50 eV for Al, in equilibrium with elemental C, solid Zr₄Al₃C₆ from the Materials Project and solid CoAl from the Materials Project. The higher the heat at saturation, the less dissolves. r²SCAN puts the magnetic metal Co too low in energy beside many of its compounds, so a heat that is counted from it may be some tenths of an eV too high, above all where the solute loses its moment.", "With the Co on Al2, relaxing moves the nearest atoms: 4 C by 0.04 Å outwards on average. The Co ends 0.09 Å off the site, and as nearest neighbours has 4 C at 2.09 Å. By the cell's stress and the host's bulk modulus, each atom of Co would shrink the crystal by 1.4 Å³, or 12% of a mean atom's volume. The Co has a moment of 1.86 μB. A real solute's may fluctuate or be screened, which this calculation can't show, and its size and heat depend on it. The cell has a net moment of 2.49 μB, along the solute's.", "On Al1 the Co would change the volume by +0.0 Å³, has a moment of 2.09 μB, and has 3 C at 1.98 Å. On Zr2 it would change the volume by −2.3 Å³, ends 0.52 Å off the site, has a moment of 1.86 μB, and has 3 C at 2.10 Å. On C2 it would change the volume by +8.7 Å³, has next to no moment, and has 4 Al at 2.28 to 2.50 Å and 3 Zr at 2.47 Å. On Zr1 it would change the volume by −3.1 Å³, has a moment of 2.28 μB, and has 6 C at 2.42 Å.", "No site between the atoms was calculated. Each cell was relaxed again after the Co had been pushed 0.3 Å off its place, so that no symmetry could hold it. That lowered the cell's energy by 1.90 eV for the lone Co on C1, and the results above are for that form. A lower form may still have been missed. Zero-point motion and the entropy of vibrations are left out."]}, "run_times": {"this_property": ["Choice of a supercell, 2 runs: 1 to 2 s each on 16 vCPUs (AMD EPYC).", "r²SCAN single point (22 atoms, 1,029 k-points): 69 s on 16 vCPUs (AMD EPYC).", "r²SCAN single point, 25 runs: from 65 s (154 atoms, 9 k-points, spin-polarised) to 15 min (154 atoms, 147 k-points) on 16 vCPUs (AMD EPYC), summing to 2.3 h.", "r²SCAN single point (154 atoms, 147 k-points, spin-polarised): 22 min on 32 vCPUs (Intel Xeon).", "r²SCAN relaxation in a fixed cell, 35 runs (154 atoms, 9 k-points): from 39 s (5 steps) to 8.5 min (spin-polarised, 11 steps) on 16 vCPUs (AMD EPYC), summing to 85 min.", "r²SCAN single point (154 atoms, 9 k-points, spin-polarised): 3.7 min on 16 vCPUs (AMD EPYC).", "Together these used 72 vCPU-hours.", "Its runs, timed or not, include those on the perfect crystal, but not any shared ones behind its elements' energies and its competing phases."]}}